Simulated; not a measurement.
{"material": "amorphous Hf₆₈Y₁₇Mg₁₅ oxide", "family": "amorphous high-κ oxides", "design": {"base": "Hf", "second": "Mg", "second_percent": 15, "third": "Y", "third_percent": 17, "fourth": null, "fourth_percent": 0, "nitrogen": 0}, "nominal_atomic_percent": {"Hf": 24.59, "Mg": 5.42, "O": 63.83, "Y": 6.15}, "method": "One cell of this glass, which learned potentials quenched from the melt and DFT then relaxed. One cell's values scatter about the glass's. Springs kept the hot anions from pairing. So fast a quench leaves more disorder than a real glass has, and the composition may really crystallise or unmix. VASP then calculated the cells in r²SCAN+rVV10 at one k-point, without spin. A cell counts as relaxed if no force is over 0.15 eV/Å. A learned potential proposes how the ions follow a strain or a field, and directions in which it slides are pinned. That can leave one cell's modulus a fifth too high. The moduli are Voigt's averages, an upper bound. Neighbours are counted within 1.32 times the cation's usual distance to its three nearest anions, and their means are over the cations. The mean bond length averages each kind of bond's median. The formation energy is from the elements' crystals and molecules, whose runs had their own cutoff and k-meshes, with no correction. The electrons' responses are plain r²SCAN's. The spectrum is of independent electrons on a finer mesh, with the empty bands raised by HSE06's shift. Tauc's line is fitted where α is 30,000 to 200,000 per cm, and no gap is given where it ends well below the cells' lowest transitions. The index is at 633 nm, from ε∞ in a finite field, with that spectrum's dispersion.", "check_against_measurements": {"summary": "Against measurements on dense films and bulk glasses of oxides and oxynitrides, this method's mean error, and its root-mean-square error in a change, were: density 1% low and 5% (45 cases); Young's modulus 18% low and 21% (29 cases); index 1% high and 3% (34 cases); dielectric constant κ 3% low and 37% (76 cases); Tauc gap 13% low and 23% (31 cases, and 1 with no value). Over amorphous materials of all sorts, they were 1% high and 2% for 50 bond lengths, and 1% high and 13% for 53 coordination numbers. No formation energy or thermal conductivity was compared.", "properties": {"density": {"bar": "met", "least_change_taken_as_resolved": "12%"}, "Young's modulus": {"bar": "missed, with an error in a change of 21% (23% among films), against a bar of 11% and 64% for predicting no change", "least_change_taken_as_resolved": "26%"}, "refractive index": {"bar": "missed, with an error in a change of 4.1% among films, against a bar of 3.5% and 19% for predicting no change", "least_change_taken_as_resolved": "7%"}, "dielectric constant κ": {"bar": "missed, with an error in a change of 37% (45% among films), against a bar of 15% and 90% for predicting no change", "least_change_taken_as_resolved": "57%"}, "Tauc gap": {"bar": "missed, with an error in a change of 23%, against a bar of 9% and 39% for predicting no change", "least_change_taken_as_resolved": "26%"}, "mean bond length": {"bar": "missed, with an error in a change of 2.7% among films, against a bar of 2% and 22% for predicting no change", "least_change_taken_as_resolved": "4%"}, "mean coordination number": {"bar": "missed, with an error in a change of 13% (15% among films), against a bar of 10% and 69% for predicting no change", "least_change_taken_as_resolved": "17%"}}}, "atoms_in_the_cell": {"Hf": 25, "Mg": 6, "O": 65, "Y": 6}, "density_g_per_cm3": 8.077, "youngs_modulus_gpa": 144.179, "mean_coordination": 6.135, "mean_bond_length_angstrom": 2.123, "formation_energy_ev_per_atom": -3.658, "static_dielectric_constant": 17.488, "refractive_index": 2.03, "tauc_gap_ev": 5.619, "bulk_modulus_gpa": 125.265, "shear_modulus_gpa": 55.107, "electronic_dielectric_constant": 4.005, "hse06_gap_between_levels_at_gamma_ev": 5.286, "failures": [], "structure_from_the_learned_potential": {"cubic_cell_side_angstrom": 10.855, "positions_angstrom": {"Hf": [[8.264, 7.198, 9.34], [10.818, 1.405, 3.472], [3.357, 6.966, 3.263], [0.985, 8.872, 9.883], [2.469, 9.774, 5.352], [3.171, 1.676, 3.5], [5.521, 7.282, 5.759], [1.163, 2.385, 7.433], [6.499, 10.151, 7.256], [3.511, 4.318, 0.798], [6.742, 4.552, 6.972], [3.26, 4.454, 6.052], [10.667, 10.566, 6.659], [9.616, 9.246, 1.182], [1.659, 9.95, 2.083], [3.682, 7.377, 8.814], [6.092, 4.893, 10.399], [8.816, 5.532, 4.884], [5.767, 4.093, 3.374], [9.155, 4.188, 2.127], [0.794, 1.994, 0.169], [8.137, 9.717, 4.119], [4.544, 9.702, 0.755], [9.334, 0.293, 9.463], [0.642, 5.712, 7.521]], "Mg": [[5.017, 9.892, 3.907], [4.854, 1.708, 6.312], [0.74, 4.531, 4.291], [8.851, 7.968, 6.593], [0.193, 7.63, 4.41], [2.948, 0.093, 8.473]], "O": [[7.258, 3.139, 2.417], [4.757, 8.496, 10.107], [0.703, 8.907, 5.875], [7.664, 8.579, 8.119], [1.597, 3.838, 0.452], [10.645, 5.555, 2.737], [4.426, 3.144, 4.759], [3.958, 8.387, 4.896], [1.872, 8.388, 3.525], [0.724, 8.296, 1.139], [3.15, 2.691, 7.089], [5.599, 0.477, 0.393], [2.595, 9.81, 0.216], [5.47, 5.109, 1.513], [10.716, 6.022, 5.568], [10.502, 10.187, 2.766], [9.802, 2.057, 10.241], [9.53, 4.946, 0.254], [1.402, 6.886, 9.554], [9.722, 7.99, 10.443], [5.246, 6.167, 3.916], [7.415, 6.457, 6.106], [10.146, 2.441, 1.842], [7.5, 0.414, 8.639], [9.71, 6.632, 8.027], [0.098, 10.599, 0.04], [5.005, 8.156, 7.445], [2.579, 5.52, 4.418], [1.618, 0.123, 4.04], [7.3, 5.389, 8.774], [8.744, 4.023, 6.903], [3.979, 0.397, 5.017], [1.766, 1.539, 9.29], [2.605, 6.098, 7.315], [1.824, 0.292, 6.842], [8.22, 8.545, 2.366], [10.055, 1.388, 7.82], [6.577, 10.461, 3.01], [0.407, 4.015, 8.602], [3.652, 10.616, 2.511], [4.834, 0.255, 7.952], [4.13, 3.039, 2.279], [2.471, 9.048, 8.534], [1.56, 2.758, 3.869], [1.216, 4.078, 6.26], [4.756, 8.261, 2.229], [8.381, 10.575, 0.358], [7.036, 3.978, 5.018], [8.749, 0.86, 3.751], [7.245, 3.191, 10.309], [8.842, 10.002, 6.086], [7.072, 6.702, 0.055], [10.662, 1.468, 5.52], [10.493, 9.704, 8.497], [1.602, 1.182, 1.83], [9.095, 7.773, 4.628], [6.683, 0.783, 5.942], [7.866, 5.569, 3.084], [4.622, 3.341, 10.358], [6.529, 9.003, 5.26], [5.957, 2.902, 7.558], [2.725, 6.073, 1.599], [4.964, 5.465, 6.58], [9.621, 3.687, 4.199], [4.288, 5.769, 9.929]], "Y": [[9.113, 3.825, 9.186], [7.328, 1.096, 1.709], [6.612, 7.07, 2.096], [5.784, 1.74, 9.439], [8.458, 2.121, 5.644], [0.609, 6.024, 0.695]]}}, "structure_relaxed_by_dft": {"cubic_cell_side_angstrom": 10.832, "positions_angstrom": {"Hf": [[8.255, 7.173, 9.326], [10.786, 1.426, 3.484], [3.345, 6.965, 3.253], [0.986, 8.857, 9.867], [2.461, 9.76, 5.335], [3.16, 1.68, 3.488], [5.503, 7.261, 5.748], [1.156, 2.379, 7.411], [6.48, 10.105, 7.239], [3.501, 4.324, 0.772], [6.739, 4.549, 6.944], [3.258, 4.435, 6.033], [10.64, 10.541, 6.653], [9.594, 9.211, 1.19], [1.64, 9.948, 2.075], [3.667, 7.358, 8.801], [6.088, 4.874, 10.382], [8.813, 5.505, 4.875], [5.759, 4.096, 3.359], [9.125, 4.173, 2.117], [0.774, 1.995, 0.178], [8.115, 9.716, 4.114], [4.53, 9.696, 0.763], [9.303, 0.288, 9.449], [0.65, 5.692, 7.506]], "Mg": [[5.009, 9.866, 3.896], [4.853, 1.687, 6.292], [0.747, 4.534, 4.282], [8.839, 7.936, 6.579], [0.187, 7.625, 4.392], [2.934, 0.095, 8.463]], "O": [[7.246, 3.139, 2.394], [4.74, 8.462, 10.11], [0.691, 8.891, 5.859], [7.652, 8.547, 8.1], [1.585, 3.833, 0.458], [10.604, 5.559, 2.742], [4.419, 3.134, 4.745], [3.941, 8.362, 4.901], [1.87, 8.388, 3.521], [0.724, 8.28, 1.15], [3.156, 2.68, 7.083], [5.584, 0.49, 0.382], [2.585, 9.802, 0.209], [5.459, 5.101, 1.507], [10.707, 6.019, 5.559], [10.46, 10.17, 2.774], [9.757, 2.047, 10.233], [9.506, 4.925, 0.242], [1.415, 6.873, 9.537], [9.722, 7.959, 10.425], [5.232, 6.151, 3.908], [7.4, 6.444, 6.082], [10.116, 2.427, 1.827], [7.481, 0.404, 8.611], [9.702, 6.608, 8.018], [0.095, 10.576, 0.065], [5.003, 8.141, 7.44], [2.577, 5.509, 4.406], [1.603, 0.146, 4.03], [7.293, 5.368, 8.752], [8.763, 4.069, 6.842], [3.964, 0.393, 5.008], [1.747, 1.526, 9.278], [2.611, 6.089, 7.293], [1.813, 0.293, 6.828], [8.187, 8.536, 2.37], [10.01, 1.4, 7.81], [6.556, 10.452, 2.984], [0.419, 3.999, 8.596], [3.636, 10.594, 2.511], [4.815, 0.246, 7.926], [4.113, 3.043, 2.263], [2.464, 9.025, 8.507], [1.559, 2.771, 3.871], [1.217, 4.069, 6.248], [4.738, 8.247, 2.239], [8.348, 10.519, 0.347], [7.03, 3.962, 4.996], [8.725, 0.875, 3.762], [7.234, 3.169, 10.299], [8.812, 9.972, 6.09], [7.078, 6.671, 0.067], [10.646, 1.474, 5.531], [10.475, 9.694, 8.489], [1.599, 1.201, 1.834], [9.076, 7.766, 4.613], [6.662, 0.739, 5.897], [7.828, 5.541, 3.079], [4.613, 3.334, 10.307], [6.51, 8.966, 5.227], [6.033, 2.851, 7.505], [2.72, 6.071, 1.588], [4.956, 5.44, 6.576], [9.618, 3.663, 4.172], [4.266, 5.746, 9.923]], "Y": [[9.098, 3.803, 9.147], [7.321, 1.106, 1.675], [6.596, 7.061, 2.103], [5.763, 1.731, 9.401], [8.422, 2.105, 5.664], [0.603, 6.012, 0.691]]}}, "run_times": ["melt and quench on the learned potential PET-MAD-S 1.6 (with VASP's single points, to correct its pressure), 6 runs (97 to 102 atoms): 7,217 to 9,539 s each on 4 vCPUs (AMD EPYC).", "r²SCAN+rVV10 relaxation in VASP, 6 runs (97 to 102 atoms): 275 to 775 s each on 16 vCPUs (AMD EPYC, Intel Xeon).", "r²SCAN response to a field in VASP, 4 runs (97 to 102 atoms): 1,020 to 1,693 s each on 16 vCPUs (AMD EPYC, Intel Xeon).", "r²SCAN+rVV10 force constants in VASP, 4 runs (97 to 102 atoms): 553 to 874 s each on 16 vCPUs (AMD EPYC, Intel Xeon).", "r²SCAN+rVV10 elastic constants in VASP, 6 runs (97 to 102 atoms): 700 to 1,607 s each on 16 vCPUs (AMD EPYC, Intel Xeon).", "HSE06 levels in VASP, 4 runs (97 to 102 atoms): 148 to 359 s each on 16 vCPUs (AMD EPYC, Intel Xeon).", "r²SCAN optical spectrum in VASP, 4 runs (97 to 102 atoms): 385 to 935 s each on 16 vCPUs (AMD EPYC, Intel Xeon)."]}